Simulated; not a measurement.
{"formula": "LiBeSb", "space_group": "P6_3mc", "property": "surface energy and band edges", "of": {"face": "(1 0 -1 1)", "terminations": ["half a plane of LiBe, with Sb at 1.40 Å beneath it as cut", "half a plane of LiBe, with Be at 0.56 Å beneath it as cut"]}, "method": {"name": "r²SCAN on a slab", "program": "dft"}, "notes": ["The cut leaves half of one plane on each side, and a face that ends in a whole plane can have very different values.", "The cut breaks 15.7 Li–Sb (2.88 to 3.00 Å) and 9.4 Be–Sb (2.53 to 2.60 Å) bonds per nm², besides 9.4 Li–Be (2.60 Å) and 3.1 Li–Li (3.38 Å) contacts, for the two new faces together.", "The slab's two sides differ, so its energy and stress are their means, and any pair of numbers is in the order of the terminations.", "The slab is bare and stoichiometric. A learned potential (PET-OMat) chose its cut.", "The values leave out spin–orbit coupling.", "The remaining notes are on the crystal's structure and ground state.", "A real form can lie above another if it is made at high pressure or temperature. DFT can also misrank two forms, as r²SCAN puts rutile above anatase, and hcp Co above bcc.", "With spin–orbit coupling a gap in r²SCAN is usually too narrow, so it needn't be nearer the real one than the gap without."], "caution": "Some of these results are doubtful; see the notes after them.", "structure": {"cell": {"a": 4.162, "c": 6.768}, "sites": [["Li", "2a", 0, 0, 0], ["Be", "2b", "1/3", "2/3", 0.1484], ["Sb", "2b", "1/3", "2/3", 0.7649]], "relaxed_in": "r²SCAN", "starting_structure": "a measured one from the Crystallography Open Database", "slab": {"atoms": 84, "thickness_A": 22.3, "surface_cell": {"a": 7.95, "b": 8.32, "gamma": 105.2}}}, "values": {"mean_surface_energy_J_per_m2": null, "ionisation_energy_eV": null, "electron_affinity_eV": null}, "ground_state": {"method": "r²SCAN", "program": "dft", "energy_above_hull_meV_per_atom": 15, "magnetic_order": "none"}, "notes_on_the_results": {"notes": ["As cut, the slab has an electric field inside, from a polar cut or from charge that passes between its sides, and it wasn't relaxed. Another termination of this face needn't have one. Such a field tilts a slab's levels, and makes its energy depend on its thickness. So its figures are unreliable, and none is given as a value.", "The remaining notes are on the crystal's structure and ground state.", "The crystal lies 15 meV per atom above another structure of this formula, one from the Materials Project in space group F-43m.", "Without spin–orbit coupling, a narrow gap in r²SCAN of a compound of Sb, Te, Hg or Tl can be too wide as well as too narrow."], "on_the_method": {"known_error": "None applies, since it gives no value."}}, "run_times": {"this_property": ["The learned potential PET-OMat, first guess at the structure, which DFT may not use (6 atoms): 7 s on 4 vCPUs (Intel Xeon).", "The learned potential PET-OMat, screening and relaxations of candidate slabs, 4 runs (at most 128 atoms): from 29 s (1 face) to 3.0 min (12 faces) on 16 vCPUs (Intel Xeon), summing to 4.9 min.", "r²SCAN single point, 11 runs: from 4 s (6 atoms, 100 k-points) to 82 s (6 atoms, 1,911 k-points) on 4 vCPUs (Intel Xeon), summing to 5.0 min.", "r²SCAN single point, 7 runs: from 11 s (36 atoms, 35 k-points, cell with vacuum) to 3.6 min (84 atoms, 49 k-points, cell with vacuum) on 16 vCPUs, summing to 8.4 min.", "r²SCAN relaxation in a fixed cell, 4 runs (cell with vacuum): from 7 s (24 atoms, 12 k-points, 6 steps) to 15 s (48 atoms, 16 k-points, 4 steps) on 16 vCPUs, summing to 51 s.", "r²SCAN single point with band energies, 2 runs (cell with vacuum): 62 s (36 atoms, 35 k-points, bands at 26 k-points) and 77 s (48 atoms, 20 k-points, bands at 16 k-points) on 16 vCPUs (Intel Xeon).", "r²SCAN single point with band energies, 2 runs (6 atoms, bands at 1 k-point): 5 s (75 k-points) and 6 s (196 k-points) on 4 vCPUs (Intel Xeon).", "HSE06 single point with band energies (6 atoms, 196 k-points, bands at 3 k-points): 16 s on 16 vCPUs (AMD EPYC).", "HSE06 single point, 2 runs (cell with vacuum): 53 s (24 atoms, 12 k-points) and 63 s (30 atoms, 9 k-points) on 16 vCPUs (Intel Xeon).", "Together these used 5.3 vCPU-hours.", "These runs were for 5 cuts of its faces together."]}}